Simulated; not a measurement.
{"formula": "Cs3Cr2Cl7", "space_group": "I4/mmm", "property": "magnetic ground state among collinear orders", "method": {"name": "r²SCAN+U+rVV10 (U = 1 eV on Cr)", "program": "dft", "known_error": "On oxides and halides with a U in our tests, it told rightly whether a magnet has a net moment or is an antiferromagnet in 158 of 184, missed measured ordered moments by 0.3 μB on average, and gave an order to 10 of 11 that really have none. Its competing phases and elements may have used any of our builds. Put on one zero, their energies agreed within 0.13 meV per atom in nine of ten, but about one magnetic run in fifty ended in another state."}, "notes": ["The moments are spins alone, and a site's is that within a sphere whose radius is about 0.4 of its atom's shortest bond.", "The polarisation is averaged over about 0.1 eV."], "caution": "Some of these results are doubtful; see the notes after them.", "structure": {"cell": {"a": 5.048, "c": 26.579}, "sites": [["Cs", "2a", 0, 0, 0], ["Cs", "4e", 0, 0, 0.183], ["Cr", "4e", 0, 0, 0.4061], ["Cl", "2b", 0, 0, 0.5], ["Cl", "4e", 0, 0, 0.3134], ["Cl", "8g", 0, 0.5, 0.0931]], "relaxed_in": "r²SCAN+U+rVV10 (U = 1 eV on Cr)", "starting_structure": "a calculated one from the Alexandria database"}, "values": {"magnetic_order": "ferromagnetic", "kind_of_order_is_decided_in_this_method": false, "net_moment_μB_per_formula_unit": 8.0, "magnetisation_T": 0.28, "site_moments_μB": {"Cr": 3.55}, "spin_polarisation_at_fermi_level_percent": 100, "whole_band_gap_of_the_insulating_spin_eV": 5.57, "list_of_orders": [{"order": "parallel spins", "energy_meV_per_magnetic_atom": 0}, {"order": "spins opposed in none of the Cr–Cr pairs at 4.99 Å, none at 5.05 Å and all at 9.03 Å", "energy_meV_per_magnetic_atom": 0.0}, {"order": "spins opposed in all of the Cr–Cr pairs at 4.99 Å, none at 5.05 Å and none at 9.03 Å", "energy_meV_per_magnetic_atom": 23}, {"order": "spins opposed in all of the Cr–Cr pairs at 4.99 Å, none at 5.05 Å and all at 9.03 Å", "energy_meV_per_magnetic_atom": 23}, {"order": "spins opposed in all of the Cr–Cr pairs at 4.99 Å, all at 5.05 Å and half at 9.03 Å", "energy_meV_per_magnetic_atom": 116}]}, "ground_state": {"method": "r²SCAN+U+rVV10", "program": "dft", "energy_above_hull_meV_per_atom": 20}, "notes_on_the_results": {"notes": ["By their coarse meshes of k-points, the list's energies can be several meV off.", "The magnetic order is undecided, since the lowest states are too close to rank with confidence. One of them has opposed spins and no net moment, and the values are for another. The pairs that Cl bridges at over 140° are Cr–Cl–Cr at 4.99 Å (180°) and 5.05 Å (179°).", "This is the lowest state found from nine collinear starts. The list's distances and energies, per Cr, are from rougher runs with fewer k-points, on the structure relaxed from parallel spins. With the full k-points, and relaxed only where that promised a gain, the best other state lies 0.1 meV per Cr higher. The list leaves out further states, from +46 up.", "The Cr ions lie on a symmetry axis and, by a rough count from the net moment, may have their d level partly filled, and no run started from a Jahn–Teller distortion that alternates from ion to ion. So r²SCAN+U+rVV10 could have missed a gap that needs such a distortion, or an order of the orbitals or charges.", "The electrons with a U may settle in several states, and this is the lowest that a search found in this cell.", "It is a half-metal, with its gap in the minority spin.", "The crystal comes out as a metal with its U, which suits insulators: a U favours moments, and an order of charges or orbitals that would open a gap can be missed."]}}